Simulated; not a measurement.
{"formula": "Rb2LiAlH6", "space_group": "P-3m1", "property": "effective masses", "method": {"name": "r²SCAN without spin–orbit coupling or phonons, as the bare bands' conductivity masses, averaged over each edge's carriers at 300 K", "program": "The DFT code and BoltzTraP2 26.3.1", "known_error": "In our tests against HSE06 with spin–orbit coupling, r²SCAN's mean masses were 8% off for the electrons of 12 semiconductors and 13% off for the holes of nine, which were mostly too light."}, "notes": ["A carrier's mass is the harmonic mean over directions.", "The distance to the next band is the least at one k-point, among the states within 0.1 eV of the edge.", "The remaining notes are on the crystal's structure and ground state.", "The gap in r²SCAN is typically 20 to 30% too narrow, by our tests."], "values": {"electron_mass_mₑ": 0.46, "electron_masses_by_direction_mₑ": {"in the ab plane": 0.44, "along c": 0.51}, "electron_density_of_states_mass_mₑ": 0.46, "effective_density_of_conduction_states_at_300_K_per_cm3": 7.7e+18, "conduction_bottom_at": "Γ", "distance_to_the_next_conduction_band_eV": 1.87, "hole_mass_mₑ": 1.2, "hole_masses_by_direction_mₑ": {"in the ab plane": 1.8, "along c": 0.75}, "hole_density_of_states_mass_mₑ": 3.1, "effective_density_of_valence_states_at_300_K_per_cm3": 1.3e+20, "valence_top_at": "M", "distance_to_the_next_valence_band_eV": 0.26}, "structure": {"cell": {"a": 5.875, "c": 4.871}, "sites": [["Rb", "2d", "1/3", "2/3", 0.2517], ["Li", "1a", 0, 0, 0], ["Al", "1b", 0, 0, 0.5], ["H", "6i", 0.1377, 0.8623, 0.7194]], "relaxed_in": "r²SCAN", "starting_structure": "a calculated one, made by putting other elements into a structure from the Materials Project or the Crystallography Open Database and relaxing it with the learned potential PET-OMat"}, "ground_state": {"method": "r²SCAN", "program": "dft", "energy_above_hull_meV_per_atom": 0, "magnetic_order": "none"}, "run_times": {"this_property": ["r²SCAN single point with band energies (10 atoms, 80 k-points, bands at 53 k-points): 9 s on 4 vCPUs (Intel Xeon).", "r²SCAN single point with band energies, 4 runs (10 atoms, 80 k-points): from 4 s (bands at 234 k-points) to 5 s (bands at 320 k-points) on 16 vCPUs (AMD EPYC), summing to 18 s.", "BoltzTraP2, band interpolation and Boltzmann transport (10 atoms, 3 bands, 403 irreducible k-points): 8 s on 4 vCPUs (AMD EPYC).", "Together these used 5.9 vCPU-minutes."]}}